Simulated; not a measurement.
{"formula": "Y2(SO4)3", "space_group": "R-3c", "property": "surface energy and band edges", "of": {"face": "(1 0 -1 4)", "termination": "YO2, with O at 0.38 Å beneath it as cut"}, "method": {"name": "r²SCAN on a slab, with HSE06 for the band edges that are marked so", "program": "dft", "known_error": "In our tests on ten faces, ionisation energies were on average 0.4 eV off in HSE06 and 0.8 in r²SCAN, and up to 1.1 and 1.7 too low (MgO), and seven faces' affinities 0.3 and 0.4 eV off on average, and up to 0.9 and 1.2; the surface energy is untested."}, "notes": ["The band edges are the crystal's own, and leave out the face's states in the gap.", "The cut breaks 6.5 Y–O (2.23 Å) bonds per nm², for the two new faces together.", "The slab is bare and stoichiometric. A learned potential (PET-OMat) chose its cut and starting positions, from which r²SCAN relaxed it, with its middle held. A reconstruction may have been missed.", "The remaining notes are on the crystal's structure and ground state.", "The gap in r²SCAN is typically 20 to 30% too narrow, by our tests."], "caution": "Some of these results are doubtful; see the notes after them.", "values": {"surface_energy_J_per_m2": 0.61, "ionisation_energy_eV": 7.65, "electron_affinity_eV": 1.07, "ionisation_energy_hse06_eV": 8.51, "electron_affinity_hse06_eV": 0.73, "gap_at_face_eV": 5.68, "filled_surface_states_above_valence_top_eV": 0.47, "empty_surface_states_below_conduction_bottom_eV": 0.43, "tensile_surface_stress_averaged_over_directions_N_per_m": 0.4, "outer_atoms_move_out_from_slab_middle_A": {"O": {"least": 0.06, "greatest": 0.2}, "Y": -0.54}}, "structure": {"cell": {"a": 9.215, "c": 23.733}, "sites": [["Y", "12c", 0, 0, 0.1433], ["S", "18e", 0.2844, 0, 0.25], ["O", "36f", 0.0278, 0.207, 0.2], ["O", "36f", 0.0308, 0.2158, 0.908]], "relaxed_in": "r²SCAN", "starting_structure": "a calculated one from the Materials Cloud three-dimensional crystals database, as copied in the data set Massive Atomic Diversity", "slab": {"atoms": 170, "thickness_A": 23.8, "surface_cell": {"a": 9.22, "b": 13.26, "gamma": 90.0}}}, "ground_state": {"method": "r²SCAN", "program": "dft", "energy_above_hull_meV_per_atom": 0, "magnetic_order": "none"}, "notes_on_the_results": {"notes": ["Relaxing moves O atoms by up to 1.7 Å, so the values are of a face that has rearranged, and may no longer end as it was cut.", "The gap is wider than any in our tests, so the band edges may be off by more than in those."]}, "run_times": {"this_property": ["The learned potential PET-OMat, first guess at the structure, which DFT may not use (34 atoms): 13 s on 4 vCPUs (AMD EPYC).", "The learned potential PET-OMat, screening and relaxations of candidate slabs, 4 runs: from 4.1 min (at most 128 atoms, 1 face) to 16 min (at most 200 atoms, 5 faces) on 16 vCPUs (AMD EPYC), summing to 39 min.", "r²SCAN relaxation in a fixed cell (68 atoms, 4 k-points, cell with vacuum, 7 steps): 3.1 min on 4 vCPUs (Intel Xeon Platinum 8488C).", "r²SCAN single point, 2 runs: 46 s (34 atoms, 36 k-points) and 1.9 min (68 atoms, 9 k-points, cell with vacuum) on 4 vCPUs (Intel Xeon).", "r²SCAN relaxation in a fixed cell, 5 runs (4 k-points, cell with vacuum): from 28 s (68 atoms, 9 steps) to 2.4 min (170 atoms, 7 steps) on 16 vCPUs (AMD EPYC), summing to 6.1 min.", "r²SCAN single point, 8 runs (cell with vacuum): from 13 s (68 atoms, 4 k-points) to 99 s (170 atoms, 6 k-points) on 16 vCPUs (AMD EPYC), summing to 4.7 min.", "r²SCAN single point, 2 runs (34 atoms, 36 k-points): 29 to 32 s each on 4 vCPUs (AMD EPYC).", "r²SCAN single point with band energies, 3 runs (cell with vacuum): from 45 s (102 atoms, 9 k-points, bands at 6 k-points) to 3.2 min (170 atoms, 6 k-points, bands at 12 k-points) on 16 vCPUs (AMD EPYC), summing to 5.1 min.", "r²SCAN single point with band energies, 2 runs (34 atoms, bands at 1 k-point): 14 s (2×2×2 k-mesh) and 14 s (16 k-points) on 4 vCPUs (AMD EPYC).", "HSE06 single point with band energies (34 atoms, 2×2×2 k-mesh, bands at 2 k-points): 31 s on 16 vCPUs (AMD EPYC).", "HSE06 single point, 3 runs (cell with vacuum): from 53 s (68 atoms, 4 k-points) to 1.8 min (102 atoms, 2 k-points) on 16 vCPUs (AMD EPYC), summing to 4.4 min.", "Together these used 17 vCPU-hours.", "These runs were for 3 cuts of its faces together."]}}